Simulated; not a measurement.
{"formula": "SnP4", "space_group": "P2_1/c", "property": "orbital make-up of the electronic states", "method": {"name": "r²SCAN, with Löwdin's projections of the states", "program": "our DFT code", "known_error": "In our tests on 61 crystals, our DFT code and VASP agreed within 0.05 eV on a centre and 1 point on a share nine times in ten, but another choice of orbitals often changes a share by 10 to 60% of itself, and typically moves a centre by 0.1 eV, or by 0.3 for an early metal's d and 0.7 for a metal's p."}, "notes": ["Our DFT code projects the states on free atoms' orbitals, made orthogonal by Löwdin's method, and our own script averages over energy, so counts and shares are approximate.", "A shell's centre is the mean energy of the middle 80% of its filled states, over all its element's atoms, and its marks are the means around their 10% and 90% points. Its count includes its share of the bonds, so a formally empty shell has one too.", "Energies are from the Fermi level, and states are counted down to −17 eV. A shell may have gaps between its marks, so its centre is a mean and needn't be a level. Weight in a distant band can pull a mark far out, and the centre too.", "Densities of states are of both spins, and are converged to about 5%, except beside narrow peaks and in dips. Those at the Fermi level are averaged over about 0.1 eV, so beside a steep edge they take in its tail.", "The rest of the states lies in shells that aren't named, such as most elements' outer s, or in no orbital, as between the atoms.", "These states are calculated without spin–orbit coupling, which would split Sn 5p."], "values": {"filled_shells": {"Sn 5s": {"electrons_per_atom": 1.8, "centre_eV": -6.69, "lower_mark_eV": -10.4, "upper_mark_eV": -1.2}, "Sn 5p": {"electrons_per_atom": 1.9, "centre_eV": -4.73, "lower_mark_eV": -11.0, "upper_mark_eV": -1.9}, "P 3p": {"electrons_per_atom": 3.4, "centre_eV": -5.21, "lower_mark_eV": -10.8, "upper_mark_eV": -1.9}}, "states_at_the_fermi_level_per_eV_per_atom": 0.18, "mean_states_per_eV_per_atom_in_ranges_from_the_fermi_level": {"−1.5 to 0 eV": 0.21, "−0.3 to 0 eV": 0.086, "0 to 0.3 eV": 0.4, "0 to 1.5 eV": 0.53}, "shares_at_the_fermi_level_percent": {"P 3p": 48, "Sn 5p": 23, "Sn 5s": 4, "the rest": 24}, "states_at_the_fermi_level_per_eV_per_atom_of_its_element": {"Sn 5s": 0.04, "Sn 5p": 0.21, "P 3p": 0.11}}, "structure": {"cell": {"a": 5.835, "b": 4.794, "c": 8.042, "beta": 96.37}, "sites": [["Sn", "2a", 0, 0, 0], ["P", "4e", 0.2812, 0.2132, 0.7564], ["P", "4e", 0.4082, 0.6121, 0.0995]], "relaxed_in": "r²SCAN", "starting_structure": "a calculated one from the Alexandria database"}, "ground_state": {"method": "r²SCAN", "program": "our DFT code", "energy_above_hull_meV_per_atom": 105, "magnetic_order": "none"}, "notes_on_the_results": {"notes": ["Within 1.5 eV of the Fermi level the density of states, per eV and atom and averaged over about 0.1 eV, is highest (0.71) at +1.35 eV. Within 1.5 eV of the Fermi level it is lowest (0.078) at −0.15 eV."]}, "run_times": {"this_property": ["Our DFT code, r²SCAN single point with density of states (10 atoms, 240 k-points, 1,512-point k-mesh for the density of states): 28 s on 16 vCPUs (AMD EPYC)."]}}